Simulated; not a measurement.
{"formula": "La3IrSb", "space_group": "Pnma", "property": "magnetic ground state among collinear orders", "method": {"name": "r²SCAN+rVV10", "program": "dft", "known_error": "On metals with no moment on V to Ni or in an f shell in our tests, it told rightly whether a magnet has a net moment or is an antiferromagnet in 4 of 7, gave moments to 7 of 18 that have no magnetic order, and made weak magnets' moments several times too large. Its competing phases and elements may have used any of our builds. Put on one zero, their energies agreed within 0.13 meV per atom in nine of ten, but about one magnetic run in fifty ended in another state."}, "notes": ["The moments are spins alone, and a site's is that within a sphere whose radius is about 0.4 of its atom's shortest bond.", "A label such as La1 counts that element's sites, in the structure's order.", "The values with spin–orbit coupling rest on a further run, with no atom moved and the spins started along c. All the others leave it out.", "The polarisation is averaged over about 0.1 eV."], "caution": "Some of these results are doubtful; see the notes after them.", "values": {"magnetic_order": "ferromagnetic", "kind_of_order_is_decided_in_this_method": false, "net_moment_μB_per_formula_unit": 0.43, "magnetisation_T": 0.032, "site_moments_μB": {"La1": 0.04, "La2": 0.03, "La3": 0.03}, "spin_polarisation_at_fermi_level_percent": 17, "with_spin_orbit": {"net_spin_moment_μB_per_formula_unit": 0.41}, "without_it_on_the_same_k_points": {"net_spin_moment_μB_per_formula_unit": 0.42}, "list_of_orders": [{"order": "parallel spins", "energy_meV_per_magnetic_atom": 0}, {"order": "no moments", "energy_meV_per_magnetic_atom": 6.9}]}, "structure": {"cell": {"a": 8.498, "b": 4.387, "c": 16.625}, "sites": [["La", "4c", 0.0123, 0.25, 0.0974], ["La", "4c", 0.156, 0.25, 0.7032], ["La", "4c", 0.3494, 0.25, 0.9544], ["Ir", "4c", 0.2788, 0.25, 0.5435], ["Sb", "4c", 0.1366, 0.25, 0.2988]], "relaxed_in": "r²SCAN+rVV10", "starting_structure": "a calculated one from the Alexandria database"}, "ground_state": {"method": "r²SCAN+rVV10", "program": "dft", "energy_above_hull_meV_per_atom": 32}, "notes_on_the_results": {"notes": ["A second start reached a lower form with another magnetic state, so the kind of order isn't decided.", "By their coarse meshes of k-points, the list's energies can be several meV off.", "Started from a learned potential's guess instead, DFT relaxes the crystal into another form, with space group Pnma and 30.37 Å³ per atom, which is 32 meV per atom lower. That form has no moments.", "The crystal lies 32 meV per atom above another structure of this formula, one built by analogy with a form of La₃IrBi, in space group Pnma too but with its atoms arranged differently.", "The magnetic order is undecided, since a rougher run with opposed spins, which are slight within the atomic spheres, ended near or below parallel spins and wasn't followed up. The values are for the lowest of the other states. DFT often gives a metal weak moments that the real one lacks, so this one's may not be real.", "No state is clearly lower than this one, of those found from nine collinear starts. The list's distances and energies, per La, are from rougher runs with fewer k-points, on the structure relaxed from parallel spins. With the two compared states relaxed and with the full k-points, the best other state lies 5.2 meV per La higher. Most of the moment lies outside the spheres of the atoms that count as magnetic, so these energies aren't couplings between those atoms' spins. One rougher run, whose opposed spins are slight within the atomic spheres, ended 1.6 meV per La below parallel spins, and isn't counted among the other states. So parallel spins may lead by less or not at all."]}}